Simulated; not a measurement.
{"formula": "Na2LiB5P2O14", "space_group": "P2_1/m", "property": "relaxed structure and formation energy", "method": {"name": "r²SCAN", "program": "dft", "known_error": "On oxides and halides in our tests, it missed measured formation enthalpies by 0.07 eV per atom and volumes by 1% on average. Its competing phases and elements may have used any of our builds. Put on one zero, their energies agreed within 0.13 meV per atom in nine of ten, but about one magnetic run in fifty ended in another state."}, "notes": ["A learned potential took the relaxation's first steps, and DFT finished it. No distortion of lower symmetry was looked for, except any that an order of spins or orbitals brings, so the crystal may be unstable against one.", "The hull is built from a list of measured and predicted phases of these elements, in the same method. Most of those were relaxed by a learned potential and then loosely by DFT, which in a few left the potential's cell as it was.", "A label such as Na1 counts that element's sites, in the structure's order.", "Our list of phases has no other structure of this formula, so none was compared.", "The gap in r²SCAN is typically 20 to 30% too narrow, by our tests."], "values": {"formation_energy_eV_per_atom": -2.539, "energy_above_hull_meV_per_atom": 0, "cohesive_energy_eV_per_atom": 5.92, "band_gap_eV": 6.12, "gap_is_direct": true, "least_direct_gap_eV": 6.12, "density_g_per_cm3": 2.3, "volume_Å3_per_atom": 11.84, "magnetic_order": "none", "dimensions_of_bonding": 3, "is_polar": false, "nearest_neighbours_Å": {"B–O": 1.35, "P–O": 1.49, "Li–O": 1.9, "Na–O": 2.29}, "neighbours": {"Na1": "7 O at 2.29 to 2.64 Å", "Na2": "7 O (5 at 2.34 to 2.47 and 2 at 2.81 Å) [1 more O at 3.21 Å]", "Li": "4 O (1 at 1.90, 2 at 1.98 and 1 at 2.01 Å) [LiO₄, with angles of 85, 96, 116 and 123°]", "B1 and B5": "3 O at 1.35 to 1.40 Å", "B2, B3 and B4": "4 O at 1.42 to 1.53 Å", "P": "4 O (1 at 1.49, 1 at 1.55 and 2 at 1.56 Å)", "O1, O2 and O6": "2 B at 1.35 to 1.43 Å (120 to 129° apart) and 1 Na at 2.29 to 2.54 Å", "O3 and O4": "2 B at 1.37 to 1.46 Å (115 to 122° apart) and 1 Li at 1.90 to 2.01 Å", "O5": "2 B at 1.35 and 1.43 Å (133° apart) and 1 Na at 2.64 Å", "O7 and O8": "1 B at 1.49 to 1.53 Å, 1 P at 1.55 to 1.56 Å (B–O–P 123 to 131°) and 1 Na at 2.59 to 2.81 Å", "O9": "1 P at 1.49 Å, 1 Li at 1.98 Å and 2 Na at 2.35 and 2.36 Å", "O10": "1 B at 1.52 Å, 1 P at 1.56 Å (B–O–P 123°) and 1 Na at 2.47 Å"}, "shortest_distances_of_other_pairs_Å": {"Na–B": 2.8, "Na–Li": 2.97, "Na–Na": 3.22}, "lowest_mixture_of_other_formulas": [{"formula": "Na3B6PO13", "space_group": "Pnma", "share_of_atoms": 0.342, "formation_energy_eV_per_atom": -2.545, "structure_is_from": "the Materials Project"}, {"formula": "NaLi2BP2O8", "space_group": "P-1", "share_of_atoms": 0.292, "formation_energy_eV_per_atom": -2.527, "structure_is_from": "the Materials Project"}, {"formula": "Na2B8O13", "space_group": "P2_1/c", "share_of_atoms": 0.205, "formation_energy_eV_per_atom": -2.567, "structure_is_from": "the Materials Project"}, {"formula": "BPO4", "space_group": "I-4", "share_of_atoms": 0.161, "formation_energy_eV_per_atom": -2.48, "structure_is_from": "the Materials Project"}], "energy_above_that_mixture_meV_per_atom": -5}, "measured": ["Measured on LiNa2B5P2O14 (monoclinic): density 2.309 g/cm³ (single crystal, from X-ray cell)."], "structure": {"cell": {"a": 8.214, "b": 9.209, "c": 8.348, "beta": 115.82}, "sites": [["Na", "2e", 0.1038, 0.25, 0.0366], ["Na", "2e", 0.3399, 0.25, 0.4615], ["Li", "2e", 0.5148, 0.25, 0.2156], ["B", "2e", 0.1094, 0.25, 0.6989], ["B", "2e", 0.4475, 0.25, 0.8491], ["B", "2e", 0.7658, 0.25, 0.0443], ["B", "2e", 0.7787, 0.25, 0.596], ["B", "2e", 0.9154, 0.25, 0.3833], ["P", "4f", 0.3479, 0.5575, 0.2281], ["O", "2e", 0.0887, 0.25, 0.5248], ["O", "2e", 0.2717, 0.25, 0.8428], ["O", "2e", 0.5864, 0.25, 0.0277], ["O", "2e", 0.766, 0.25, 0.4156], ["O", "2e", 0.911, 0.25, 0.2198], ["O", "2e", 0.9617, 0.25, 0.7316], ["O", "4f", 0.202, 0.6185, 0.0495], ["O", "4f", 0.317, 0.618, 0.387], ["O", "4f", 0.3453, 0.1045, 0.2327], ["O", "4f", 0.4659, 0.1184, 0.7482]], "relaxed_in": "r²SCAN", "before_relaxation": {"source": "a calculated one from the Materials Project", "space_group": "P2_1/m", "cell": {"a": 8.32, "b": 9.317, "c": 8.451, "beta": 115.8}, "sites": [["Na", "2e", 0.1035, 0.25, 0.035], ["Na", "2e", 0.3345, 0.25, 0.4589], ["Li", "2e", 0.5149, 0.25, 0.2159], ["B", "2e", 0.1101, 0.25, 0.6978], ["B", "2e", 0.4486, 0.25, 0.8486], ["B", "2e", 0.7647, 0.25, 0.045], ["B", "2e", 0.7812, 0.25, 0.5987], ["B", "2e", 0.9141, 0.25, 0.3841], ["P", "4f", 0.3462, 0.5588, 0.2263], ["O", "2e", 0.0872, 0.25, 0.5237], ["O", "2e", 0.2726, 0.25, 0.8397], ["O", "2e", 0.5855, 0.25, 0.0268], ["O", "2e", 0.7667, 0.25, 0.4183], ["O", "2e", 0.9078, 0.25, 0.2204], ["O", "2e", 0.9642, 0.25, 0.7319], ["O", "4f", 0.2019, 0.6189, 0.0474], ["O", "4f", 0.3133, 0.6188, 0.3833], ["O", "4f", 0.3443, 0.1029, 0.2324], ["O", "4f", 0.4679, 0.1187, 0.7491]]}}, "notes_on_the_results": {"notes": ["Through its 7 O, Na1 shares a face with 1 B, edges with 1 Na, 1 Li and 1 B, and corners with 3 B and 4 P. Through its 7 O, Na2 shares edges with 1 Na, 1 Li, 2 B and 2 P, and corners with 2 B and 2 P. Through its 4 O, Li shares edges with 2 Na, and corners with 4 B and 2 P. Through its 3 to 4 O, each B shares a face with 0 to 1 Na, an edge with 0 to 1 Na, and corners with 0 to 2 Na, 0 to 1 Li, 2 to 3 B (B–O–B 115 to 133°) and 0 to 2 P. Through its 4 O, P shares an edge with 1 Na, and corners with 3 Na, 1 Li and 3 B.", "The formation energy is relative to bcc Na, bcc Li, α-rhombohedral B, black P (measured enthalpies usually start from red P or else from white P, which lies higher) and O₂ molecules.", "The relaxed crystal is itself among the listed phases, one from the Materials Project, and the Materials Project or the COD lists a sample in its space group.", "No moments survive from a start with parallel spins.", "The band gap is direct, at Γ."]}, "run_times": {"relaxation_and_ground_state": ["The learned potential PET-MAD, first guess at the structure, which DFT may not use (48 atoms): 26 s on 4 vCPUs (Intel Xeon).", "r²SCAN single point, 2 runs (48 atoms): 12 s (16 k-points, spin-polarised) and 19 s (72 k-points) on 16 vCPUs (AMD EPYC).", "r²SCAN relaxation (48 atoms, 16 k-points, 5 steps): 18 s on 16 vCPUs (AMD EPYC).", "r²SCAN single point with band energies, 2 runs (48 atoms, 16 k-points): 12 s (bands at 5 k-points) and 33 s (bands at 68 k-points) on 16 vCPUs (AMD EPYC).", "Together these used 27 vCPU-minutes."]}}